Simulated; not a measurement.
{"formula": "Mg6PdPt2", "space_group": "P-3m1", "property": "electric field gradients and quadrupole couplings", "method": {"name": "r²SCAN", "program": "our DFT code", "known_error": "These runs use's own PAW data, which differ from the ground state's."}, "notes": ["The gradients are for atoms at rest. Vzz is the tensor's principal value of largest size. A coupling is the size of eQVzz/h, for the isotope's tabulated quadrupole moment Q (Stone, IAEA, INDC(NDS)-0833, 2021). A site's number counts its element's sites in the structure's order.", "Spin–orbit coupling is left out, which can move the gradients at and beside Pt. In our tests it moved some heavy elements' by next to nothing, and Bi's in Bi₂Se₃ by over half.", "We haven't compared a gradient at Pt with measurement, so the known error doesn't cover it."], "caution": "Some of these results are doubtful; see the notes after them.", "structure": {"cell": {"a": 4.574, "c": 8.51}, "sites": [["Mg", "2c", 0, 0, 0.2996], ["Mg", "2d", "1/3", "2/3", 0.0886], ["Mg", "2d", "1/3", "2/3", 0.4344], ["Pd", "1a", 0, 0, 0], ["Pt", "2d", "1/3", "2/3", 0.7536]], "relaxed_in": "r²SCAN", "starting_structure": "a calculated one from the Alexandria database"}, "values": {"sites": {"Mg1": {"Vzz_1e21_V_per_m2": 1.1, "asymmetry": 0.0, "isotope": "25Mg", "quadrupole_coupling_size_MHz": 5.29, "highest_NQR_line_MHz": 1.59}, "Mg2": {"Vzz_1e21_V_per_m2": 0.5, "asymmetry": 0.0, "isotope": "25Mg", "quadrupole_coupling_size_MHz": 2.38, "highest_NQR_line_MHz": 0.715}, "Mg3": {"Vzz_1e21_V_per_m2": -1.18, "asymmetry": 0.0, "isotope": "25Mg", "quadrupole_coupling_size_MHz": 5.7, "highest_NQR_line_MHz": 1.71}, "Pd": {"Vzz_1e21_V_per_m2": 1.71, "asymmetry": 0.0, "isotope": "105Pd", "quadrupole_coupling_size_MHz": 27.2, "highest_NQR_line_MHz": 8.17}, "Pt": {"Vzz_1e21_V_per_m2": -2.38, "asymmetry": 0.0, "Vzz_axis": "along c (towards a neighbouring Mg)"}}}, "ground_state": {"method": "r²SCAN", "program": "our DFT code", "energy_above_hull_meV_per_atom": 59, "magnetic_order": "none"}, "notes_on_the_results": {"notes": ["At Pt, a coarser mesh of k-points changes the gradient by 25%.", "By Löwdin's projections in our DFT code, Pt's d orbitals hold 9.47 electrons, and dxy + dx²−y² − (dxz + dyz)/2 − dz² is +0.01, with z along the axis of Vzz. These counts move charge from anions to cations, so they compare only between sites with like neighbours, and to about 0.03 electron. A positive imbalance makes Vzz more positive, but uneven p orbitals, which aren't counted, often outweigh it.", "The gradient at Pd and Pt is what is left of large parts that cancel. In our repeats of gradients over 0.3 × 10²¹ V/m² that passed our other checks, our DFT code's and VASP's sizes differed by over a quarter at 3 of 36 sites of Pd.", "At Mg1, Mg2, Mg3 and Pd, a coarser mesh of k-points may change the gradient by up to a quarter, or by 0.04 × 10²¹ V/m² where it is small."]}, "run_times": {"this_property": ["Our DFT code, r²SCAN single point with electric field gradients (9 atoms, 3,087 k-points): 2.2 min on 4 vCPUs (Intel Xeon).", "Our DFT code, r²SCAN single point with electric field gradients on a coarser k-mesh as a check (9 atoms, 1,536 k-points): 32 s on 4 vCPUs (Intel Xeon).", "Our DFT code, r²SCAN single point (9 atoms, 726 k-points): 17 s on 4 vCPUs (AMD EPYC).", "Together these used 12 vCPU-minutes."]}}